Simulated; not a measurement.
{"formula": "Bi2TeSe2", "space_group": "R-3m", "property": "lattice thermal conductivity", "of": {"temperature_K": 300}, "method": {"name": "the phonons' Boltzmann equation with three-phonon, four-phonon and isotope scattering, and wave-like tunnelling between branches, on forces from r²SCAN+rVV10", "program": "The DFT code, phono3py 4.13 and FourPhonon 1.3, with our own scripts for the force constants", "known_error": "In our test of r²SCAN+rVV10 near 300 K on 14 crystals of layers or chains, and none of molecules, it was typically a factor of 1.4 from the measured value, and mostly too high."}, "notes": ["Te and Se are ordered here on sites with like surroundings, over which a real sample may mix them at random. The conductivity is the ordered model's. Scattering by disorder is left out, so the disordered alloy's may be several times lower, above all where it mixes unlike masses.", "The conductivity is a mean over directions, for the perfect lattice as it is at 0 K, whether or not that survives to this temperature.", "The force constants were fitted to the forces in 114 randomly displaced supercells, with Born charges found by perturbation theory with r²SCAN.", "Across weak bonds the value is the least sure: in three layered crystals, other random supercells moved it by 11 to 24%, and the ratio of the best direction to the worst by up to 37%.", "The strongest bonds set the cubic forces' share, which says little of a loosely held atom.", "The carriers' medians are weighted by the heat that each mode carries, and that of the free path needn't be the product of the other two. These medians follow whichever modes still carry the heat, so more scattering can raise them.", "The carriers' speed along a direction is only its part that way, and the figures that name no direction are of the mean.", "Branches are counted from the lowest at each wavevector.", "The phonons' mesh has 2,601 wavevectors, and a listed mode's share of the heat is that of all its equivalent wavevectors together. The modes nearest Γ also stand for the longer waves that the mesh misses, so their shares, and those of the lowest frequencies, depend on the mesh.", "Tunnelling between branches is in the conductivity, and is left out of the shares of the heat and of the medians. Tunnelling isn't calculated again for any figure in grains, with one isotope or without four-phonon scattering.", "The grains' walls are taken to scatter every phonon.", "Wavevectors q are in the reciprocal axes of the conventional cell.", "The vibrations are calculated without spin–orbit coupling, which can shift them with such heavy atoms.", "The remaining notes are on the crystal's structure and ground state.", "The ground state's two gaps alone don't show whether spin–orbit coupling has inverted the bands.", "Without spin–orbit coupling, the gap in r²SCAN+rVV10 of a compound of Pb, Bi or Po can be far wider than the real one, as it is in PbTe and Bi₂Te₃.", "With spin–orbit coupling a gap in r²SCAN+rVV10 is usually too narrow, unless the bands are inverted, so it needn't be nearer the real one than the gap without."], "caution": "The crystal's structure or ground state is in some doubt; see the notes after the results.", "structure": {"cell": {"a": 4.236, "c": 29.873}, "sites": [["Bi", "6c", 0, 0, 0.4043], ["Te", "3a", 0, 0, 0], ["Se", "6c", 0, 0, 0.2122]], "relaxed_in": "r²SCAN+rVV10", "starting_structure": "a calculated one from the Materials Project"}, "values": {"conductivity_W_per_m_K": 1.7, "conductivity_by_axis_W_per_m_K": {"a": 2.2, "b": 2.2, "c": 0.78}, "isotopically_pure_conductivity_W_per_m_K": 1.7, "conductivity_in_100_nm_grains_W_per_m_K": 1.3, "lattice_thermal_diffusivity_mm2_per_s": 1.3, "isochoric_heat_capacity_MJ_per_m3_K": 1.31, "heat_carriers": {"median_free_path_nm": 23, "median_speed_km_per_s": 1.4, "median_lifetime_ps": 15, "percent_of_heat_capacity_that_carries_half_the_heat": 1.8}, "heat_carriers_along_the_best_direction": {"median_speed_km_per_s": 1.1, "median_lifetime_ps": 14, "percent_of_heat_capacity_that_carries_half_the_heat": 1.5}, "heat_carriers_along_the_worst_direction": {"median_speed_km_per_s": 0.85, "median_lifetime_ps": 54, "percent_of_heat_capacity_that_carries_half_the_heat": 0.13}, "frequency_below_which_heat_is_carried_cm-1": {"50%": 28, "90%": 86}, "percent_of_heat_by_frequency_cm-1": {"0 to 20": 35, "20 to 40": 35, "40 to 60": 12, "60 to 80": 6, "80 to 100": 6, "100 to 120": 2, "over 120": 5}, "percent_of_heat_by_branch": {"1": 28, "2": 23, "3": 25, "4": 4, "5": 4, "6": 3, "7 to 15": 13}, "modes_that_carry_the_most_heat": [{"branch": 3, "at": "q = (1/17, 0, 0)", "equivalent_wavevectors": 6, "frequency_cm-1": 17, "speed_km_per_s": 3.2, "lifetime_ps": 48, "percent_of_heat": 3.8}, {"branch": 3, "at": "q = (0, 0, 1/3)", "equivalent_wavevectors": 2, "frequency_cm-1": 8, "speed_km_per_s": 2.1, "lifetime_ps": 420, "percent_of_heat": 3.4}, {"branch": 3, "at": "q = (1/17, 0, 1/3)", "equivalent_wavevectors": 6, "frequency_cm-1": 17, "speed_km_per_s": 2.6, "lifetime_ps": 73, "percent_of_heat": 3.2}, {"branch": 1, "at": "q = (1/17, 0, 0)", "equivalent_wavevectors": 6, "frequency_cm-1": 8, "speed_km_per_s": 1.7, "lifetime_ps": 110, "percent_of_heat": 2.5}, {"branch": 2, "at": "q = (0, 1/17, 1/3)", "equivalent_wavevectors": 6, "frequency_cm-1": 8, "speed_km_per_s": 1.4, "lifetime_ps": 160, "percent_of_heat": 2.0}, {"branch": 2, "at": "q = (1/17, 0, 0)", "equivalent_wavevectors": 6, "frequency_cm-1": 10, "speed_km_per_s": 1.8, "lifetime_ps": 72, "percent_of_heat": 1.9}, {"branch": 3, "at": "q = (0, 1/17, 1/3)", "equivalent_wavevectors": 6, "frequency_cm-1": 21, "speed_km_per_s": 2.9, "lifetime_ps": 29, "percent_of_heat": 1.5}, {"branch": 1, "at": "q = (1/17, 0, 1/3)", "equivalent_wavevectors": 6, "frequency_cm-1": 10, "speed_km_per_s": 1.7, "lifetime_ps": 74, "percent_of_heat": 1.4}], "heat_capacity_weighted_anharmonic_linewidth_percent_of_frequency": 3.4, "cubic_forces_at_classical_thermal_displacements_percent_of_harmonic": 21, "four_phonon_percent_of_heat_carrying_phonons_scattering": 8, "tunnelling_percent_of_conductivity": 7}, "measured": ["Measured: thermal conductivity 1.45 W/(m K) (n-type).", "Measured: thermal conductivity 1.45 W/(m K) (total, n-type).", "Measured: thermal conductivity 1.45 W/(m K) (n-type, conductivity 8.3e4 S/m)."], "ground_state": {"method": "r²SCAN+rVV10", "program": "dft", "energy_above_hull_meV_per_atom": 41, "magnetic_order": "none"}, "notes_on_the_results": {"notes": ["The conductivity would be 9% higher without four-phonon scattering, and 2% lower in the relaxation-time approximation.", "Our own correction for the longest sound waves, which phono3py's mesh samples poorly, gives 8% of the conductivity.", "A separate calculation of its harmonic spectrum, by frozen waves, found no imaginary mode at its own wavevectors.", "The remaining notes are on the crystal's structure and ground state.", "Another structure of this formula, one from the Materials Project in space group R3m, lies 40 meV per atom below the crystal."]}, "run_times": {"this_property": ["Drawing of randomly displaced supercells: 1 s on 4 vCPUs (Intel Xeon).", "r²SCAN+rVV10 single point, 62 runs: from 12 s to 74 s (both of those: 25 atoms, 8 k-points) on 4 vCPUs, summing to 38 min.", "r²SCAN+rVV10 single point, 53 runs: from 7 s to 67 s (both of those: 30 atoms, 2×2×2 k-mesh) on 16 vCPUs, summing to 17 min.", "r²SCAN+rVV10 single point, 3 runs (30 atoms): from 3 s (2×2×2 k-mesh) to 3 s (12 k-points) on one H100 GPU, summing to 9 s.", "r²SCAN DFPT permittivity and Born charges with their ground state (5 atoms, 200 k-points, 1,350-point k-mesh for the density and further k-points of its own for the field's response): 5 s on one H100 GPU.", "phono3py and FourPhonon, phonon Boltzmann transport with three-phonon scattering and randomly sampled four-phonon processes, after a fit of force constants to given forces (5 atoms, 2,601 three-phonon q-points): 4.3 min on 16 vCPUs (AMD EPYC).", "Together these used 8.2 vCPU-hours and 14 s of an H100."]}}